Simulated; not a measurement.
{"step": "CCHCHCHCHC* → CCHCHCCHC* + H*", "face": "Ru(10-11)", "about": "Part of a network of reactions for the thermal atomic layer deposition of Ru on itself. The slab was cut from the crystal at rev-vdW-DF2's lattice (a = 2.711, c = 4.276 Å), and is 6.5 Å thick, with its lowest 50% of atoms held. In rev-vdW-DF2 its surface energy is 10% above that of the lowest face that was tried, (0001). In rev-vdW-DF2's tests of this slab with Cl, CO and an adatom, a finer k-mesh than the energies' moved an energy of adsorption by up to 0.02 eV (1.0%), a wider cell (where the site was the same) by 0.008 eV (0.4%), and more held layers by 0.09 eV (4.8%), where the percentages are of those energies' mean size.", "method": "Plane-wave PAW DFT in our DFT code. rev-vdW-DF2 made the structures and vibrations, from starts that learned potentials proposed, and r²SCAN+rVV10, optB88-vdW and RPBE are single points on those structures. optB88-vdW is close kin to rev-vdW-DF2, so their agreement shows little, and RPBE has no dispersion, so it binds large fragments too weakly. A star marks what is adsorbed. Each fragment is alone in its cell on a clean face, where a film that grows is crowded and rough. Energies are electronic, with no zero-point energy unless they say so. The slab is Ru56, with its lowest 28 atoms held, in a cell of 0.93 nm² by 22.5 Å, with a dipole correction. Its k-mesh is 2×2 shifted for structures and 3×3 for energies, which are extrapolated from a Gaussian smearing of 0.2 eV. Each energy had a search for lower electronic states. rev-vdW-DF2's also tested for a magnet, and the other methods have spin only where it found one. Wavenumbers are with the slab held still, so by the reduced mass the stretch of a bond to one of its atoms is too low, by up to about half where that atom is much the lighter. Reactants and products are each at their lowest found, and apart, from runs that aren't among those timed here. Atoms count as bonded within 1.22 times the sum of their covalent radii plus 0.1 Å, and hollows of different stacking aren't told apart.", "search": "The learned potential PET-MAD began 18 scans and 40 guesses with the bonds half made, and refined the lowest, which it also tried at 24 other places. Another learned potential climbed from 32 copies of the lowest tops. DFT tried 2 of the lowest paths, and a lower one may exist. Moves between sites and conformers are taken to be faster than the step. One calculator jumped between all these structures, which is the likely cause of any warning on its trajectory's energy.", "known_errors": ["Against 15 barriers of small molecules on Ru, Rh, Ir and NiAl, derived from measurements (three are those of functionals that match molecular beams, one of them RPBE), the mean absolute error was 0.41 eV (46% of the mean size) in rev-vdW-DF2, 0.50 (55%) in r²SCAN+rVV10, 0.35 (39%) in optB88-vdW and 0.16 (18%) in RPBE. On average rev-vdW-DF2 put the 7 from the gas 0.56 eV (77%) too low, the 5 splittings on the surface 0.29 eV (31%) too low and the 3 recombinations 0.28 eV (22%) too high. In rev-vdW-DF2, 29 differences between them of over 0.2 eV (0.87 on average) were 58% off, and 86% had the right sign. So rev-vdW-DF2 missed our pass mark (0.2 eV and 25%, with differences under 50% off and 85% right in sign). RPBE met it. Trends between faces are barely tested. No measured case had a halogen, a precursor or a large ligand, or was on Mo or a silicide.", "A random 162 steps were searched again on PET-MAD alone, about three times as hard and from another seed. In rev-vdW-DF2 its top was over 0.1 eV lower (about 14% of a typical barrier) in 24, and that much higher in 11. Only 10 of the lower ones were converged saddles that lead to the products, and those were at most 0.5 eV lower.", "As a test of the program alone, VASP made r²SCAN+rVV10 single points on the same structures for 1099 steps of smaller fragments without spin. Its barriers differed from our DFT code's by a mean 0.004 eV (0.6% of their mean size), and by at most 0.03."], "outcome": "The top is a saddle that was converged on DFT's forces, with a negative curvature along its mode. DFT relaxations from its two sides gave the structures before and after it. Those could stop at 0.05 eV/Å, so either may be a shelf and no true minimum.", "top_above_the_reactants_eV": {"rev-vdW-DF2": 0.25, "r²SCAN+rVV10": 0.26, "optB88-vdW": 0.28, "RPBE": 0.27, "range": "0.03 eV, 11% of their mean size (0.03 eV without RPBE)"}, "reaction_energy_eV": {"rev-vdW-DF2": -0.48, "r²SCAN+rVV10": -0.53, "optB88-vdW": -0.44, "RPBE": -0.46, "range": "0.09 eV, 19% of their mean size (0.09 eV without RPBE)", "signs": "agree"}, "rates": {"about": "By transition-state theory, at kT/h over the highest in free energy of the top and the two sides, with no tunnelling, diffusion or count of equivalent paths. Where two fragments meet, a constant is per site, and is to be multiplied by both coverages. The adsorbate's atoms vibrate harmonically on a rigid slab, with imaginary modes and those under 50 cm⁻¹ raised to that, which understates the entropy of what is loosely bound.", "°C": [200, 300, 400], "forward": {"rev-vdW-DF2_zero_point_change_to_the_top_eV": -0.12, "rev-vdW-DF2_prefactor_over_the_top_at_300_°C_per_s": "9.4e+12", "log10_rate_constant_per_s": {"rev-vdW-DF2": [11.5, 11.8, 12.0], "r²SCAN+rVV10": [11.4, 11.7, 12.0], "optB88-vdW": [11.1, 11.5, 11.8], "RPBE": [11.3, 11.7, 11.9], "range": [0.4, 0.3, 0.2], "range_without_RPBE": [0.4, 0.3, 0.2]}}, "backward": {"rev-vdW-DF2_zero_point_change_to_the_top_eV": -0.02, "rev-vdW-DF2_prefactor_over_the_top_at_300_°C_per_s": "1.1e+13", "log10_rate_constant_per_s": {"rev-vdW-DF2": [5.4, 6.8, 7.8], "r²SCAN+rVV10": [4.7, 6.2, 7.3], "optB88-vdW": [5.4, 6.8, 7.8], "RPBE": [5.4, 6.8, 7.8], "range": [0.7, 0.6, 0.5], "range_without_RPBE": [0.7, 0.6, 0.5]}}}, "in_rev-vdW-DF2": {"apart": {"CCHCHCHCHC*": "C to 4 Ru (×2); C to 1 Ru (×3); C to 2 Ru; H to 1 Ru", "CCHCHCCHC*": "C to 4 Ru (×2); C to 1 Ru (×3); C to 2 Ru", "H*": "H to 3 Ru"}, "along_the_path": {"before": {"eV_against_the_top_on_the_structures_mesh": -0.26, "parting_C4–H5_Å": 1.15, "bonded": "C to 4 Ru (×2); C to 1 Ru (×3); C to 2 Ru; H to 1 Ru"}, "top": {"eV_against_the_top_on_the_structures_mesh": 0.0, "parting_C4–H5_Å": 1.56, "bonded": "C to 4 Ru (×2); C to 1 Ru (×3); C to 2 Ru; H to 1 Ru"}, "after": {"eV_against_the_top_on_the_structures_mesh": -0.56, "parting_C4–H5_Å": 2.71, "bonded": "C to 4 Ru (×2); C to 1 Ru (×3); C to 2 Ru; H to 2 Ru"}}, "at_the_top": {"bonds_to_the_slab_Å": {"C1–Ru(s)": [2.06, 2.14, 2.18, 2.29], "C2–Ru(s)": [2.22], "C4–Ru(s)": [2.12, 2.23], "H5–Ru(s)": [1.68], "C6–Ru(s)": [2.31], "C8–Ru(s)": [2.24], "C10–Ru(s)": [2.07, 2.09, 2.21, 2.25]}, "own_bonds_Å": {"C1–C2": 1.44, "C2–C4": 1.45, "C4–C6": 1.46, "C6–C8": 1.42, "C8–C10": 1.44}, "bader_charge_e": -1.41, "bader_charges_e": {"C1": -0.56, "C2": -0.07, "C4": -0.22, "C6": -0.09, "C8": -0.07, "C10": -0.54}, "work_function_eV": {"clean": 5.2, "with_it": 4.5}, "d_band_centre_of_the_bonded_atoms_when_clean_eV": -1.38, "largest_move_of_a_slab_atom_Å": 0.16, "wavenumbers_cm-1": "859i 208 226 273 300 349 391 419 434 445 476 508 556 578 725 795 823 862 1009 1088 1126 1131 1151 1287 1331 1366 1759 2989 3056 3070", "structure_Å": "C1 0.00 0.00 0.90; C2 0.74 -0.83 1.82; H3 0.23 -1.46 2.56; C4 2.17 -0.99 1.63; H5 2.84 0.42 1.68; C6 2.91 -2.08 2.25; H7 2.43 -2.73 2.99; C8 4.32 -2.13 2.04; H9 4.96 -2.79 2.63; C10 4.78 -1.34 0.93; Ru(s) 1.07 1.32 -0.26; Ru(s) 1.10 -1.48 -0.27; Ru(s) -1.54 1.24 0.08; Ru(s) -1.51 -1.47 0.02; Ru(s) 3.34 -0.05 0.14; Ru(s) 3.39 -2.87 0.13; Ru(s) 5.99 -0.12 -0.22; Ru(s) 6.02 -2.79 -0.27"}}, "run_times": ["a search for a fragment's poses with the learned potential PET-MAD (66 atoms): 465 s on 16 vCPUs (AMD EPYC).", "a search for a step's saddles with the learned potential PET-MAD (66 atoms): 312 s on 16 vCPUs (Intel Xeon).", "rev-vdW-DF2 search for a saddle and its ends in our DFT code, with the learned potential PET-MAD choosing the steps (66 atoms): 288 s on 16 vCPUs (AMD EPYC).", "rev-vdW-DF2 relaxation of a slab in our DFT code (56 atoms): 27 s on 16 vCPUs (AMD EPYC).", "rev-vdW-DF2 single point on a slab in our DFT code, with a search for lower electronic states, 3 runs (56 to 66 atoms): 19 to 252 s each on 16 vCPUs (AMD EPYC).", "r²SCAN+rVV10 single point on a slab in our DFT code, with a search for lower electronic states, 2 runs (56 to 66 atoms): 134 to 159 s each on 16 vCPUs (AMD EPYC).", "optB88-vdW single point on a slab in our DFT code, with a search for lower electronic states, 2 runs (56 to 66 atoms): 45 to 53 s each on 16 vCPUs (AMD EPYC, Intel Xeon).", "RPBE single point on a slab in our DFT code, with a search for lower electronic states, 2 runs (56 to 66 atoms): 44 to 65 s each on 16 vCPUs (AMD EPYC, Intel Xeon).", "searches for saddles and their ends with a learned potential, and not DFT (66 atoms): 17 s on one shared H100.", "rev-vdW-DF2 force constants of an adsorbate by finite differences in our DFT code, 2 runs (66 atoms): 574 to 642 s each on 16 vCPUs (AMD EPYC, Intel Xeon)."]}